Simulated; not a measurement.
{"formula": "RbLi2(BH4)3", "space_group": "P6_222", "property": "relaxed structure and formation energy", "method": {"name": "r²SCAN", "program": "dft", "known_error": "On compounds other than oxides and halides in our tests, it missed measured formation enthalpies by 0.06 eV per atom and volumes by 1.6% on average. Its competing phases and elements may have used any of our builds. Put on one zero, their energies agreed within 0.13 meV per atom in nine of ten, but about one magnetic run in fifty ended in another state."}, "notes": ["The hull is built from a list of measured and predicted phases of these elements, in the same method. Most of those were relaxed by a learned potential and then loosely by DFT, which in a few left the potential's cell as it was.", "The formation energy leaves out zero-point energy, which matters with so much hydrogen.", "A label such as B1 counts that element's sites, in the structure's order.", "The formation energy is relative to bcc Rb, bcc Li, α-rhombohedral B and H₂ molecules.", "Our list of phases has no other structure of this formula, so none was compared.", "The gap in r²SCAN is typically 20 to 30% too narrow, by our tests."], "caution": "Some of these results are doubtful; see the notes after them.", "values": {"formation_energy_eV_per_atom": -0.396, "energy_above_hull_meV_per_atom": 7, "cohesive_energy_eV_per_atom": 3.2, "band_gap_eV": 6.93, "gap_is_direct": true, "least_direct_gap_eV": 6.93, "density_g_per_cm3": 1.33, "volume_Å3_per_atom": 9.96, "magnetic_order": "none", "dimensions_of_bonding": 3, "is_polar": false, "nearest_neighbours_Å": {"B–H": 1.22, "Li–H": 1.91, "Rb–H": 2.87}, "neighbours": {"Rb": "12 H (4 at 2.87, 4 at 2.90 and 4 at 2.97 Å)", "Li": "6 H (2 at 1.91, 2 at 2.07 and 2 at 2.15 Å)", "B1 and B2": "4 H at 1.22 Å", "H1 and H3": "1 B at 1.22 Å, 1 Li at 2.07 to 2.15 Å and 1 Rb at 2.90 to 2.97 Å", "H2": "1 B at 1.22 Å, 1 Li at 1.91 Å and 1 Rb at 2.87 Å"}, "shortest_distances_of_other_pairs_Å": {"Li–B": 2.38, "Li–Li": 3.41}, "lowest_mixture_of_other_formulas": [{"formula": "RbLi(BH4)2", "space_group": "Pnma", "share_of_atoms": 0.667, "formation_energy_eV_per_atom": -0.419, "structure_is_by_analogy": true}, {"formula": "LiBH4", "space_group": "Pnma", "share_of_atoms": 0.333, "formation_energy_eV_per_atom": -0.373, "structure_is_from": "the Materials Project"}], "energy_above_that_mixture_meV_per_atom": 7}, "structure": {"cell": {"a": 7.314, "c": 11.61}, "sites": [["Rb", "3c", 0.5, 0, 0], ["Li", "6i", 0.1345, 0.269, 0], ["B", "3b", 0, 0, 0.5], ["B", "6f", 0.5, 0, 0.2946], ["H", "12k", 0.0395, 0.1524, 0.7739], ["H", "12k", 0.0769, 0.4226, 0.3091], ["H", "12k", 0.1403, 0.507, 0.9011]], "relaxed_in": "r²SCAN", "before_relaxation": {"source": "a calculated one from the Materials Cloud three-dimensional crystals database, as copied in the data set Massive Atomic Diversity", "space_group": "P6_222", "cell": {"a": 7.248, "c": 11.465}, "sites": [["Rb", "3c", 0.5, 0, 0], ["Li", "6i", 0.1335, 0.267, 0], ["B", "3b", 0, 0, 0.5], ["B", "6f", 0.5, 0, 0.2949], ["H", "12k", 0.0401, 0.1554, 0.7729], ["H", "12k", 0.0799, 0.4233, 0.3072], ["H", "12k", 0.1422, 0.506, 0.9002]]}}, "notes_on_the_results": {"notes": ["A learned potential took the relaxation's first steps, and DFT finished it. Its relaxation looked for no distortion of lower symmetry, except any that an order of spins or orbitals brings. A separate calculation of its harmonic phonons, in the same method, gave an imaginary mode. That may mean that the crystal would distort at 0 K. These values are for the structure as given.", "Through its 6 H, Li shares edges with 2 B, and corners with 2 B. Through its 4 H, B1 shares corners with 4 Li. Through its 4 H, B2 shares edges with 2 Li. That count leaves out Rb.", "No moments survive from a start with parallel spins.", "The band gap is direct, at Γ."]}, "run_times": {"relaxation_and_ground_state": ["The learned potential PET-MAD, first guess at the structure, which DFT may not use (54 atoms): 10 s on 4 vCPUs (Intel Xeon).", "r²SCAN single point (54 atoms, 18 k-points, spin-polarised): 29 s on 4 vCPUs (AMD EPYC).", "r²SCAN relaxation, 2 runs (54 atoms): 12 s (18 k-points, 7 steps) and 18 s (100 k-points, 2 steps) on 16 vCPUs (AMD EPYC).", "r²SCAN single point with band energies, 2 runs (54 atoms, 32 k-points): 9 s (bands at 3 k-points) and 14 s (bands at 21 k-points) on 16 vCPUs (AMD EPYC).", "Together these used 17 vCPU-minutes."]}}